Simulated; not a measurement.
{"formula": "CaSn2S4", "space_group": "Pnma", "property": "Mössbauer parameters", "of": {"nucleus": "119Sn"}, "method": {"name": "r²SCAN+rVV10", "program": "dft", "known_error": "In our tests its isomer shifts missed 27 measured ones by 0.12 mm/s on average, and its splittings were typically a quarter off, and too large for tin(II)."}, "notes": ["The parameters are for atoms at rest. Velocities are for the γ ray of 23.87 keV. The splitting has the sign of eQVzz, for the excited level's tabulated quadrupole moment Q of −132 mb (Stone, IAEA, INDC(NDS)-0833, 2021). A site's number counts its element's sites in the structure's order.", "The isomer shift is against CaSnO₃ or SnO₂, from the density at the nucleus by a straight line that is fitted to the measured shifts of 27 sites. How well it ranks similar crystals hasn't been tested.", "Spin–orbit coupling is left out, which can move the gradients at and beside Sn. In our tests it moved some heavy elements' by next to nothing, and Bi's in Bi₂Se₃ by over half.", "The remaining notes are on the crystal's structure and ground state.", "The gap in r²SCAN+rVV10 is typically 20 to 30% too narrow, by our tests."], "structure": {"cell": {"a": 13.993, "b": 8.152, "c": 6.644}, "sites": [["Ca", "4c", 0.2277, 0.25, 0.488], ["Sn", "4a", 0, 0, 0], ["Sn", "4c", 0.4026, 0.25, 0.9151], ["S", "4c", 0.0626, 0.25, 0.7213], ["S", "4c", 0.4027, 0.25, 0.2725], ["S", "8d", 0.1734, 0.5225, 0.247]], "relaxed_in": "r²SCAN+rVV10", "starting_structure": "a calculated one from the Open Quantum Materials Database"}, "values": {"sites": {"Sn1": {"isomer_shift_mm_per_s": 4.1, "quadrupole_splitting_mm_per_s": 0.25, "Vzz_1e21_V_per_m2": -2.91, "asymmetry": 0.45, "Vzz_axis": "at 79° to its shortest bond (to S)"}, "Sn2": {"isomer_shift_mm_per_s": 1.29, "quadrupole_splitting_mm_per_s": 0.3, "Vzz_1e21_V_per_m2": -3.36, "asymmetry": 0.63, "Vzz_axis": "towards a neighbouring S"}}, "mean_isomer_shift_mm_per_s": 2.69}, "ground_state": {"method": "r²SCAN+rVV10", "program": "dft", "energy_above_hull_meV_per_atom": 79, "magnetic_order": "none"}, "notes_on_the_results": {"notes": ["By Löwdin's projections, Sn1's valence shell holds 1.94 s and 1.53 p electrons, of which the p orbital along the axis of Vzz holds 0.52 electrons, and the two across it 0.50 each on average; Sn2's valence shell holds 1.15 s and 1.96 p electrons, of which the p orbital along the axis of Vzz holds 0.67 electrons, and the two across it 0.65 each on average. These counts move charge from anions to cations, so they compare only between sites with like neighbours, and to about 0.03 electron. In our tests an imbalance of under 0.2 electron followed the gradient poorly. In a few test crystals an s electron was worth about +3.6 mm/s of shift, and a p electron −0.4."]}, "run_times": {"this_property": ["r²SCAN+rVV10 single point with electric field gradients (28 atoms, 48 k-points): 20 s on 16 vCPUs (AMD EPYC).", "r²SCAN+rVV10 single point (28 atoms, 48 k-points): 25 s on 16 vCPUs (AMD EPYC).", "Together these used 12 vCPU-minutes."]}}